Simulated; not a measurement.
{"formula": "Ti3CrAl2", "space_group": "Cmmm", "property": "magnetic ground state among collinear orders", "method": {"name": "r²SCAN", "program": "dft", "known_error": "On metals of V to Ni other than oxides and halides in our tests, it told rightly whether a magnet has a net moment or is an antiferromagnet in 82 of 96, made strong magnets' net moments 14% too large on average, and gave moments to 13 of 22 that have no magnetic order. Its competing phases and elements may have used one too. Put on one zero, their energies agreed within 0.13 meV per atom in nine of ten, but about one magnetic run in fifty ended in another state."}, "notes": ["r²SCAN puts the magnetic metals Cr, Fe and Co too low in energy beside many of their compounds, so one that has been made can seem unstable, most of all where that element is among its competing phases."], "structure": {"cell": {"a": 4.425, "b": 13.249, "c": 6.229}, "sites": [["Ti", "4k", 0, 0, 0.2414], ["Ti", "8n", 0, 0.3268, 0.2308], ["Cr", "4i", 0, 0.1615, 0], ["Al", "2b", 0.5, 0, 0], ["Al", "2c", 0.5, 0, 0.5], ["Al", "4j", 0, 0.1634, 0.5]], "relaxed_in": "r²SCAN", "starting_structure": "a calculated one from the Alexandria database"}, "values": {"magnetic_order": "none", "kind_of_order_is_decided_in_this_method": true, "net_moment_μB_per_formula_unit": 0.0}, "ground_state": {"method": "r²SCAN", "program": "dft", "energy_above_hull_meV_per_atom": 45}, "notes_on_the_results": {"notes": ["No lower state came from starting with parallel or opposed spins."]}}